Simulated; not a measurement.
{"formula": "MgIn3", "space_group": "Pm-3m", "property": "phonon-limited electrical resistivity", "method": {"name": "Harmonic phonons and their coupling to the electrons by linear response in r²SCAN, without spin–orbit coupling, and then the Boltzmann equation, whose result our own script scales to the converged plasma energy", "program": "our DFT code", "known_error": "In our tests it gave 0.35 to 1.6 times the measured resistivities of 37 compounds, and typically 0.85 times."}, "notes": ["The mesh of phonons stands for a supercell 14 Å wide. The electrons' smearing of 0.4 eV, with which the phonons were calculated, can hide a weak charge-density wave. For the sums over the Fermi surface, the phonons and their coupling were interpolated onto a much denser mesh.", "The wire is a square one along an edge of the cubic cell, whose walls scatter every electron diffusely. Wires in other directions may differ: in our two tests on cubic metals, they gave up to 7% more in NiAl, and about twice as much in ReO₃.", "In our tests on 20 superconductors, λ in r²SCAN was typically 1.5 times the value inferred from experiment."], "caution": "Some of these results are doubtful; see the notes after them.", "structure": {"cell": {"a": 4.598}, "sites": [["Mg", "1a", 0, 0, 0], ["In", "3c", 0, 0.5, 0.5]], "relaxed_in": "r²SCAN", "starting_structure": "a calculated one from the Materials Project"}, "values": {"resistivity_300K_microohm_cm": 8.3, "resistivity_rise_300K_percent_per_K": 0.34, "resistivity_77K_microohm_cm": 1.8, "resistivity_of_8nm_wire_along_best_of_three_axes_300K_microohm_cm": 20, "current_weighted_mean_free_path_300K_nm": 12, "drude_lifetime_300K_fs": 7.8, "electronic_thermal_conductivity_by_wiedemann_franz_300K_W_per_m_K": 88, "plasma_energy_eV": 8.7, "root_mean_square_fermi_speed_1e6_m_per_s": 1.49, "states_of_both_spins_at_fermi_level_per_eV_per_atom": 0.32, "electron_phonon_coupling_lambda": 0.58, "transport_electron_phonon_coupling": 0.53, "phonon_energy_below_which_half_of_the_transport_coupling_lies_meV": 7.3, "phonon_energy_below_which_half_of_the_resistivity_at_77K_lies_meV": 6.8}, "ground_state": {"method": "r²SCAN", "program": "our DFT code", "energy_above_hull_meV_per_atom": 15, "magnetic_order": "none"}, "repeats": [{"of": "the Boltzmann equation for a metal", "report": ["Resistivity: VASP repeated it on the same r²SCAN crystal, by moving atoms in a supercell of 64 atoms, 13.0 Å wide, and worked out the matrix elements between 600 points of the Fermi surface. From those, our own solver of the Boltzmann equation gives 8.56 μΩ cm. By Ziman's formula it rises by 0.340% per K, and falls to 1.9 μΩ cm at 77 K. VASP's bands give a plasma energy of 8.68 eV, and so a lifetime of 7.59 fs. Scaled to that resistivity, our DFT code's mean free path would be 11.7 nm. The wire wasn't repeated.", "VASP took the crystal as our DFT code had relaxed it, so that structure is unchecked. The mean free path is our DFT code's own, scaled by the ratio of the two codes' resistivities. VASP's values come from a supercell of 64 atoms, 13.0 Å wide, with phonons that are interpolated plainly. The repeat's resistivity is from our own solver of the Boltzmann equation, on VASP's matrix elements."], "run_times": {"this_calculation": ["Our DFT code, r²SCAN DFPT electron–phonon coupling with its ground state and Boltzmann resistivity (4 atoms, 9×9×9 k-mesh, 3×3×3 q-mesh, 22×22×22 fine k- and q-mesh): 2.1 min on 16 vCPUs (AMD EPYC)."]}}], "notes_on_the_results": {"notes": ["In μΩ cm, the resistivity is 1207 times the transport coupling, λ_tr, over the square of the plasma energy in eV, times 0.99 for how fully 300 K excites the phonons, and times 1.01 for the rest: the current favours the states that scatter least, and the bands change within kT of the Fermi level. The rise with temperature and the value at 77 K are by Ziman's formula, which at 77 K lay 10 to 80% above the full Boltzmann equation in our tests.", "The mean free path isn't scaled to the converged plasma energy, and its convergence with the mesh for the Fermi surface wasn't checked. With an eighth of the points on the mesh for the Fermi surface, the resistivity comes out within 1%, and the wire's differs by under 1%. The full mesh's density of states is within 3% of the converged one. The phonons' own mesh wasn't refined. The phonons were calculated directly at none of the wavevectors that would double the primitive cell, so an instability there could be missed."]}, "run_times": {"this_property": ["Our DFT code, r²SCAN single point (4 atoms, 5×5×5 k-mesh): 6 s on 4 vCPUs (AMD EPYC).", "Our DFT code, r²SCAN relaxation, 2 runs (4 atoms, 4 steps): 11 s (500 k-points) and 14 s (2,000 k-points) on 4 vCPUs (AMD EPYC).", "Our DFT code, r²SCAN DFPT electron–phonon coupling with its ground state, Boltzmann resistivity and Eliashberg equations (4 atoms, 9×9×9 k-mesh, 3×3×3 q-mesh, 22×22×22 fine k- and q-mesh): 3.5 min on 16 vCPUs (AMD EPYC).", "Together these used 58 vCPU-minutes."]}}